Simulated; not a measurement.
{"formula": "Ba4YBi3O12", "space_group": "Im-3m", "property": "electric field gradients and quadrupole couplings", "method": {"name": "r²SCAN", "program": "dft", "known_error": "In our tests on 74 crystals, 83 quadrupole couplings of various elements lay typically 10% from the measured ones, and within 25% four times in five, though small ones can be far off."}, "notes": ["The gradients are for atoms at rest. Vzz is the tensor's principal value of largest size. A coupling is the size of eQVzz/h, for the isotope's tabulated quadrupole moment Q (Stone, IAEA, INDC(NDS)-0833, 2021, and for Bi arXiv:2503.19488). A site's number counts its element's sites in the structure's order. The gradients are calculated with harder PAW data than usual, which can change the gradients at elements other than Bi by about a tenth.", "Spin–orbit coupling is left out, which can move the gradients at and beside Bi. In our tests it moved some heavy elements' by next to nothing, and Bi's in Bi₂Se₃ by over half."], "caution": "Some of these results are doubtful; see the notes after them.", "values": {"sites": {"Ba": {"Vzz_1e21_V_per_m2": -0.87, "asymmetry": 0.0, "isotope": "137Ba", "quadrupole_coupling_size_MHz": 4.95, "highest_NQR_line_MHz": 2.47}, "Y": {"Vzz_1e21_V_per_m2": 0.0}, "Bi": {"Vzz_1e21_V_per_m2": -22.5, "asymmetry": 0.0, "Vzz_axis": "along ⟨100⟩ (towards a neighbouring O)", "isotope": "209Bi", "quadrupole_coupling_size_MHz": 229, "highest_NQR_line_MHz": 38.2}, "O1": {"Vzz_1e21_V_per_m2": 12.2, "asymmetry": 0.0, "isotope": "17O", "quadrupole_coupling_size_MHz": 7.54, "highest_NQR_line_MHz": 2.26}, "O2": {"Vzz_1e21_V_per_m2": 6.18, "asymmetry": 0.0, "isotope": "17O", "quadrupole_coupling_size_MHz": 3.83, "highest_NQR_line_MHz": 1.15}}}, "structure": {"cell": {"a": 8.682}, "sites": [["Ba", "8c", 0.25, 0.25, 0.25], ["Y", "2a", 0, 0, 0], ["Bi", "6b", 0, 0.5, 0.5], ["O", "12d", 0.25, 0, 0.5], ["O", "12e", 0.2545, 0, 0]], "relaxed_in": "r²SCAN", "starting_structure": "a calculated one from the Alexandria database"}, "ground_state": {"method": "r²SCAN", "program": "dft", "energy_above_hull_meV_per_atom": 48, "magnetic_order": "none"}, "notes_on_the_results": {"notes": ["Among the atoms of Bi, Vzz lies along 3 different directions.", "By Löwdin's projections, Bi's p orbital along the axis of Vzz holds 0.57 electrons, and the two across it 0.55 each on average. These counts move charge from anions to cations, so they compare only between sites with like neighbours, and to about 0.03 electron. In our tests an imbalance of under 0.2 electron followed the gradient poorly.", "At Ba, O1 and O2, a coarser mesh of k-points may change the gradient by up to a quarter, or by 0.04 × 10²¹ V/m² where it is small.", "The remaining notes are on the crystal's structure and ground state.", "The ground state's Fermi level lies about 1.5 eV above a gap of about 0.3 eV, with 2 electrons between them for every 20 atoms.", "By the formula's charges, its Bi has a partly filled s shell, so in the real crystal those ions may split into two valences and open a gap. In our tests BaBiO₃, SrBiO₃ and BiO₂ were metals with one Bi site, but had gaps in lower forms with two."]}, "run_times": {"this_property": ["r²SCAN single point with electric field gradients (20 atoms, 9×9×9 k-mesh, 800 eV cutoff): 17 s on 16 vCPUs (AMD EPYC).", "r²SCAN single point with electric field gradients (20 atoms, 7×7×7 k-mesh, 800 eV cutoff): 37 s on 4 vCPUs (AMD EPYC).", "r²SCAN single point (20 atoms, 7×7×7 k-mesh): 22 s on 4 vCPUs (AMD EPYC).", "Together these used 8.5 vCPU-minutes."]}}